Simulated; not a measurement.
{"material": "amorphous Ga₀.₅La₀.₅O₁.₀₉N₀.₂₇ on 4H-SiC", "family": "amorphous insulators on GaN and silicon carbide", "design": {"channel": "4H-SiC", "host": "Ga", "guest": "La", "share": 0.5, "nitrogen": 0.2}, "what": "one periodic stack of amorphous Ga₀.₅La₀.₅O₁.₀₉N₀.₂₇ and 4H-SiC(0001), with two interfaces", "formula": "Ga21La21C120H24N14O54Si120", "method": "Quenched from the melt with the learned potential PET-MAD, and partly relaxed in r²SCAN with the channel's inner planes held. The barriers use this stack's line-up, HSE06 edges for the channel, and dielectric-dependent PBE0 edges for the vibrating glass. The channel is two mirrored halves, whose backs are capped with hydrogen and face each other across a gap.", "check_against_measurements": {"summary": "Barriers for holes were compared with 18 photoemission values from three groups, mostly of simple oxides on GaN. A change of insulator within one group's values was 0.63 eV off, against 1.03 eV for predicting no change, but among the metal oxides alone it was hardly better than predicting no change. Barriers for electrons failed the same check (1.6 eV off, no better than no change), and oxynitrides, the interface's own dipole and the other properties are unchecked.", "properties": {"barrier for holes": {"bar": "missed, with an error in a change of 0.63 eV, where 0.5 was allowed and predicting no change gives 1.03", "least_change_taken_as_resolved": "0.65 eV"}}, "failed": {"barrier for electrons": "an error in a change of 1.63 eV, against a bar of 0.50 and 1.60 for predicting no change"}}, "known_limit": "Against 12 measured cases on GaN and SiC, ten of this method's conduction edges were within about 0.8 eV, as often high as low. MgO's was about 3 eV too low, and that of an oxide of Al and Ti 1.5 eV too high. So a change in the barrier for electrons between insulators was no better than predicting none.", "caveats": ["By our own rule, a cell is partly crystallised if its cations' strongest Bragg peak is over half a perfect crystal's. Glassy ones have 0.15 to 0.4 of it, and some lie between.", "The hybrid's gaps of these glasses can miss those of real films by about 2 eV either way. Silica's is 9.9 eV against a measured 8.9 (Afanas'ev and Stesmans, 2000), and MgO's barriers on GaN are 2.3 eV for holes and 0.1 for electrons, against a measured 1.2 and 2.8 (Supardan and colleagues, 2019)."], "quench_ps": 13.8, "partly_crystallised": false, "strongest_bragg_peak_of_the_cations": 0.222, "barriers_ev": {"electrons": -0.189, "holes": 1.27}, "r2scan_gap_at_one_k_point_ev": 1.227, "largest_force_left_ev_angstrom": 1.681, "structure_from_learned_potential": {"lattice_angstrom": [[9.228, 5.328, 0.0], [-9.228, 5.328, 0.0], [0.0, 0.0, 46.413]], "sites_fractional": [["Si", 0.0042, 0.5052, 0.5906], ["Si", 0.1656, 0.8337, 0.5913], ["Si", 0.002, 0.004, 0.5918], ["Si", 0.1679, 0.3365, 0.5925], ["Si", 0.3371, 0.6706, 0.59], ["Si", 0.3351, 0.1689, 0.5933], ["Si", 0.5009, 0.502, 0.5895], ["Si", 0.6708, 0.8394, 0.5895], ["Si", 0.5007, 0.0028, 0.5895], ["Si", 0.6697, 0.3355, 0.5922], ["Si", 0.8343, 0.6687, 0.5883], ["Si", 0.8337, 0.1728, 0.59], ["C", 0.1692, 0.6706, 0.5767], ["C", 0.3318, 0.0013, 0.578], ["C", 0.1699, 0.1704, 0.5783], ["C", 0.3339, 0.5012, 0.577], ["C", 0.5029, 0.8374, 0.5762], ["C", 0.5018, 0.3342, 0.5779], ["C", 0.6682, 0.6696, 0.5762], ["C", 0.8371, 0.0061, 0.5767], ["C", 0.6664, 0.1699, 0.5766], ["C", 0.8353, 0.5016, 0.577], ["C", 0.0014, 0.8362, 0.577], ["C", 0.0032, 0.3382, 0.5773], ["Si", 0.1669, 0.6674, 0.5363], ["Si", 0.3325, 0.0002, 0.5367], ["Si", 0.1675, 0.1677, 0.5372], ["Si", 0.3328, 0.4995, 0.5364], ["Si", 0.5005, 0.8341, 0.536], ["Si", 0.4999, 0.3328, 0.5369], ["Si", 0.6668, 0.6671, 0.5358], ["Si", 0.8343, 0.0014, 0.5363], ["Si", 0.6665, 0.1673, 0.5362], ["Si", 0.8334, 0.4996, 0.5363], ["Si", 0.0006, 0.8341, 0.5363], ["Si", 0.001, 0.3343, 0.5366], ["C", 0.1667, 0.5, 0.5228], ["C", 0.3333, 0.8333, 0.5228], ["C", 0.1667, 1.0, 0.5228], ["C", 0.3333, 0.3333, 0.5228], ["C", 0.5, 0.6667, 0.5228], ["C", 0.5, 0.1667, 0.5228], ["C", 0.6667, 0.5, 0.5228], ["C", 0.8333, 0.8333, 0.5228], ["C", 0.6667, 1.0, 0.5228], ["C", 0.8333, 0.3333, 0.5228], ["C", 0.0, 0.6667, 0.5228], ["C", 0.0, 0.1667, 0.5228], ["Si", 0.1667, 0.5, 0.4819], ["Si", 0.3333, 0.8333, 0.4819], ["Si", 0.1667, 1.0, 0.4819], ["Si", 0.3333, 0.3333, 0.4819], ["Si", 0.5, 0.6667, 0.4819], ["Si", 0.5, 0.1667, 0.4819], ["Si", 0.6667, 0.5, 0.4819], ["Si", 0.8333, 0.8333, 0.4819], ["Si", 0.6667, 1.0, 0.4819], ["Si", 0.8333, 0.3333, 0.4819], ["Si", 0.0, 0.6667, 0.4819], ["Si", 0.0, 0.1667, 0.4819], ["C", 0.1667, 0.6667, 0.4684], ["C", 0.3333, 0.0, 0.4684], ["C", 0.1667, 0.1667, 0.4684], ["C", 0.3333, 0.5, 0.4684], ["C", 0.5, 0.8333, 0.4684], ["C", 0.5, 0.3333, 0.4684], ["C", 0.6667, 0.6667, 0.4684], ["C", 0.8333, 0.0, 0.4684], ["C", 0.6667, 0.1667, 0.4684], ["C", 0.8333, 0.5, 0.4684], ["C", 0.0, 0.8333, 0.4684], ["C", 0.0, 0.3333, 0.4684], ["Si", 0.1667, 0.6667, 0.4277], ["Si", 0.3333, 0.0, 0.4277], ["Si", 0.1667, 0.1667, 0.4277], ["Si", 0.3333, 0.5, 0.4277], ["Si", 0.5, 0.8333, 0.4277], ["Si", 0.5, 0.3333, 0.4277], ["Si", 0.6667, 0.6667, 0.4277], ["Si", 0.8333, 0.0, 0.4277], ["Si", 0.6667, 0.1667, 0.4277], ["Si", 0.8333, 0.5, 0.4277], ["Si", 0.0, 0.8333, 0.4277], ["Si", 0.0, 0.3333, 0.4277], ["C", 1.0, 0.5, 0.4143], ["C", 0.1667, 0.8333, 0.4143], ["C", 0.0, 0.0, 0.4143], ["C", 0.1667, 0.3333, 0.4143], ["C", 0.3333, 0.6667, 0.4143], ["C", 0.3333, 0.1667, 0.4143], ["C", 0.5, 0.5, 0.4143], ["C", 0.6667, 0.8333, 0.4143], ["C", 0.5, 1.0, 0.4143], ["C", 0.6667, 0.3333, 0.4143], ["C", 0.8333, 0.6667, 0.4143], ["C", 0.8333, 0.1667, 0.4143], ["Si", 1.0, 0.5, 0.3734], ["Si", 0.1667, 0.8333, 0.3734], ["Si", 0.0, 0.0, 0.3734], ["Si", 0.1667, 0.3333, 0.3734], ["Si", 0.3333, 0.6667, 0.3734], ["Si", 0.3333, 0.1667, 0.3734], ["Si", 0.5, 0.5, 0.3734], ["Si", 0.6667, 0.8333, 0.3734], ["Si", 0.5, 1.0, 0.3734], ["Si", 0.6667, 0.3333, 0.3734], ["Si", 0.8333, 0.6667, 0.3734], ["Si", 0.8333, 0.1667, 0.3734], ["C", 0.1667, 0.6667, 0.3599], ["C", 0.3333, 0.0, 0.3599], ["C", 0.1667, 0.1667, 0.3599], ["C", 0.3333, 0.5, 0.3599], ["C", 0.5, 0.8333, 0.3599], ["C", 0.5, 0.3333, 0.3599], ["C", 0.6667, 0.6667, 0.3599], ["C", 0.8333, 0.0, 0.3599], ["C", 0.6667, 0.1667, 0.3599], ["C", 0.8333, 0.5, 0.3599], ["C", 0.0, 0.8333, 0.3599], ["C", 0.0, 0.3333, 0.3599], ["H", 0.1667, 0.6667, 0.3368], ["H", 0.3333, 0.0, 0.3368], ["H", 0.1667, 0.1667, 0.3368], ["H", 0.3333, 0.5, 0.3368], ["H", 0.5, 0.8333, 0.3368], ["H", 0.5, 0.3333, 0.3368], ["H", 0.6667, 0.6667, 0.3368], ["H", 0.8333, 0.0, 0.3368], ["H", 0.6667, 0.1667, 0.3368], ["H", 0.8333, 0.5, 0.3368], ["H", 0.0, 0.8333, 0.3368], ["H", 0.0, 0.3333, 0.3368], ["Si", 0.0035, 0.5031, 0.9999], ["Si", 0.1711, 0.8364, 0.9988], ["Si", 0.0009, 0.0013, 0.0017], ["Si", 0.168, 0.3318, 0.9993], ["Si", 0.3383, 0.6685, 0.9979], ["Si", 0.3365, 0.1671, 0.0009], ["Si", 0.5024, 0.5007, 0.0019], ["Si", 0.6716, 0.8417, 0.9993], ["Si", 0.5029, 0.0039, 1.0], ["Si", 0.6706, 0.3374, 0.9994], ["Si", 0.8376, 0.6707, 0.9986], ["Si", 0.8328, 0.1703, 0.0001], ["C", 0.1715, 0.6683, 0.0127], ["C", 0.3358, 0.0011, 0.0138], ["C", 0.1693, 0.1682, 0.0141], ["C", 0.3338, 0.5001, 0.0131], ["C", 0.5017, 0.8355, 0.0132], ["C", 0.5032, 0.3349, 0.0142], ["C", 0.6702, 0.671, 0.0128], ["C", 0.8353, 0.0045, 0.0141], ["C", 0.6679, 0.1705, 0.014], ["C", 0.8365, 0.5035, 0.0131], ["C", 0.0022, 0.8345, 0.0137], ["C", 0.0028, 0.3354, 0.0129], ["Si", 0.168, 0.6672, 0.0536], ["Si", 0.3335, 0.9998, 0.0542], ["Si", 0.1672, 0.1671, 0.0545], ["Si", 0.3329, 0.5001, 0.054], ["Si", 0.4999, 0.8335, 0.0538], ["Si", 0.5007, 0.3333, 0.0545], ["Si", 0.6678, 0.6679, 0.0539], ["Si", 0.8331, 0.0005, 0.0544], ["Si", 0.6667, 0.1673, 0.0542], ["Si", 0.8339, 0.5008, 0.0539], ["Si", 0.0003, 0.833, 0.0541], ["Si", 0.0006, 0.3337, 0.0539], ["C", 0.1667, 0.5, 0.0677], ["C", 0.3333, 0.8333, 0.0677], ["C", 0.1667, 1.0, 0.0677], ["C", 0.3333, 0.3333, 0.0677], ["C", 0.5, 0.6667, 0.0677], ["C", 0.5, 0.1667, 0.0677], ["C", 0.6667, 0.5, 0.0677], ["C", 0.8333, 0.8333, 0.0677], ["C", 0.6667, 1.0, 0.0677], ["C", 0.8333, 0.3333, 0.0677], ["C", 0.0, 0.6667, 0.0677], ["C", 0.0, 0.1667, 0.0677], ["Si", 0.1667, 0.5, 0.1085], ["Si", 0.3333, 0.8333, 0.1085], ["Si", 0.1667, 1.0, 0.1085], ["Si", 0.3333, 0.3333, 0.1085], ["Si", 0.5, 0.6667, 0.1085], ["Si", 0.5, 0.1667, 0.1085], ["Si", 0.6667, 0.5, 0.1085], ["Si", 0.8333, 0.8333, 0.1085], ["Si", 0.6667, 1.0, 0.1085], ["Si", 0.8333, 0.3333, 0.1085], ["Si", 0.0, 0.6667, 0.1085], ["Si", 0.0, 0.1667, 0.1085], ["C", 0.1667, 0.6667, 0.1221], ["C", 0.3333, 0.0, 0.1221], ["C", 0.1667, 0.1667, 0.1221], ["C", 0.3333, 0.5, 0.1221], ["C", 0.5, 0.8333, 0.1221], ["C", 0.5, 0.3333, 0.1221], ["C", 0.6667, 0.6667, 0.1221], ["C", 0.8333, 0.0, 0.1221], ["C", 0.6667, 0.1667, 0.1221], ["C", 0.8333, 0.5, 0.1221], ["C", 0.0, 0.8333, 0.1221], ["C", 0.0, 0.3333, 0.1221], ["Si", 0.1667, 0.6667, 0.1628], ["Si", 0.3333, 0.0, 0.1628], ["Si", 0.1667, 0.1667, 0.1628], ["Si", 0.3333, 0.5, 0.1628], ["Si", 0.5, 0.8333, 0.1628], ["Si", 0.5, 0.3333, 0.1628], ["Si", 0.6667, 0.6667, 0.1628], ["Si", 0.8333, 0.0, 0.1628], ["Si", 0.6667, 0.1667, 0.1628], ["Si", 0.8333, 0.5, 0.1628], ["Si", 0.0, 0.8333, 0.1628], ["Si", 0.0, 0.3333, 0.1628], ["C", 1.0, 0.5, 0.1762], ["C", 0.1667, 0.8333, 0.1762], ["C", 0.0, 0.0, 0.1762], ["C", 0.1667, 0.3333, 0.1762], ["C", 0.3333, 0.6667, 0.1762], ["C", 0.3333, 0.1667, 0.1762], ["C", 0.5, 0.5, 0.1762], ["C", 0.6667, 0.8333, 0.1762], ["C", 0.5, 1.0, 0.1762], ["C", 0.6667, 0.3333, 0.1762], ["C", 0.8333, 0.6667, 0.1762], ["C", 0.8333, 0.1667, 0.1762], ["Si", 1.0, 0.5, 0.217], ["Si", 0.1667, 0.8333, 0.217], ["Si", 0.0, 0.0, 0.217], ["Si", 0.1667, 0.3333, 0.217], ["Si", 0.3333, 0.6667, 0.217], ["Si", 0.3333, 0.1667, 0.217], ["Si", 0.5, 0.5, 0.217], ["Si", 0.6667, 0.8333, 0.217], ["Si", 0.5, 1.0, 0.217], ["Si", 0.6667, 0.3333, 0.217], ["Si", 0.8333, 0.6667, 0.217], ["Si", 0.8333, 0.1667, 0.217], ["C", 0.1667, 0.6667, 0.2306], ["C", 0.3333, 0.0, 0.2306], ["C", 0.1667, 0.1667, 0.2306], ["C", 0.3333, 0.5, 0.2306], ["C", 0.5, 0.8333, 0.2306], ["C", 0.5, 0.3333, 0.2306], ["C", 0.6667, 0.6667, 0.2306], ["C", 0.8333, 0.0, 0.2306], ["C", 0.6667, 0.1667, 0.2306], ["C", 0.8333, 0.5, 0.2306], ["C", 0.0, 0.8333, 0.2306], ["C", 0.0, 0.3333, 0.2306], ["H", 0.1667, 0.6667, 0.2536], ["H", 0.3333, 0.0, 0.2536], ["H", 0.1667, 0.1667, 0.2536], ["H", 0.3333, 0.5, 0.2536], ["H", 0.5, 0.8333, 0.2536], ["H", 0.5, 0.3333, 0.2536], ["H", 0.6667, 0.6667, 0.2536], ["H", 0.8333, 0.0, 0.2536], ["H", 0.6667, 0.1667, 0.2536], ["H", 0.8333, 0.5, 0.2536], ["H", 0.0, 0.8333, 0.2536], ["H", 0.0, 0.3333, 0.2536], ["La", 0.0413, 0.5629, 0.8655], ["Ga", 0.5878, 0.7526, 0.7727], ["O", 0.6787, 0.3381, 0.6273], ["O", 0.038, 0.1602, 0.8651], ["N", 0.6762, 0.8505, 0.9623], ["N", 0.814, 0.4432, 0.7323], ["O", 0.2004, 0.2079, 0.7511], ["O", 0.7551, 0.1243, 0.7357], ["La", 0.4569, 0.3581, 0.6662], ["O", 0.9829, 0.0505, 0.707], ["N", 0.648, 0.2354, 0.7811], ["Ga", 0.065, 0.4642, 0.7979], ["O", 0.9022, 0.8481, 0.8731], ["La", 0.3368, 0.9815, 0.664], ["N", 0.2719, 0.5751, 0.7985], ["N", 0.5767, 0.5994, 0.7959], ["Ga", 0.3949, 0.5185, 0.8159], ["O", 0.6641, 0.9342, 0.7928], ["O", 0.5201, 0.4324, 0.7228], ["O", 0.7816, 0.537, 0.8491], ["N", 0.3396, 0.1716, 0.9638], ["La", 0.871, 0.8767, 0.9249], ["Ga", 0.0583, 0.2207, 0.8278], ["La", 0.6887, 0.4503, 0.8066], ["O", 0.6455, 0.8767, 0.8576], ["O", 0.4168, 0.9702, 0.7211], ["N", 0.1747, 0.8352, 0.9626], ["Ga", 0.5735, 0.0499, 0.7987], ["O", 0.1497, 0.8232, 0.6274], ["O", 0.5801, 0.2262, 0.6785], ["Ga", 0.1677, 0.1516, 0.9477], ["O", 0.5055, 0.4989, 0.9658], ["O", 0.7011, 0.0497, 0.6698], ["O", 0.0024, 0.0096, 0.9666], ["O", 0.4218, 0.8061, 0.6739], ["O", 0.0119, 0.5237, 0.6261], ["O", 0.1602, 0.3148, 0.9634], ["N", 0.6765, 0.8385, 0.6262], ["La", 0.3009, 0.322, 0.8775], ["La", 0.2263, 0.0827, 0.7951], ["Ga", 0.7375, 0.2448, 0.6556], ["O", 0.9209, 0.3518, 0.6751], ["N", 0.9918, 0.6581, 0.9065], ["La", 0.5378, 0.2258, 0.7282], ["O", 0.8311, 0.1863, 0.6247], ["Ga", 0.0859, 0.0078, 0.8732], ["O", 0.64, 0.6213, 0.6775], ["O", 0.3434, 0.1669, 0.6285], ["O", 0.2928, 0.7835, 0.8527], ["O", 0.4408, 0.7256, 0.7472], ["Ga", 0.3648, 0.9845, 0.8424], ["La", 0.6008, 0.9113, 0.712], ["O", 0.5126, 0.511, 0.6248], ["La", 0.3303, 0.984, 0.9282], ["Ga", 0.9814, 0.6624, 0.644], ["O", 0.7319, 0.8179, 0.7433], ["Ga", 0.5017, 0.3343, 0.9484], ["N", 0.2476, 0.0628, 0.849], ["La", 0.7577, 0.6292, 0.7196], ["N", 0.3617, 0.9365, 0.7988], ["O", 0.5657, 0.1011, 0.8397], ["La", 0.2446, 0.7853, 0.7449], ["O", 0.0035, 0.0054, 0.6263], ["O", 0.831, 0.075, 0.9162], ["Ga", 0.9648, 0.4891, 0.7051], ["O", 0.9981, 0.3307, 0.768], ["La", 0.7721, 0.8156, 0.831], ["O", 0.8305, 0.6671, 0.6247], ["La", 0.4453, 0.7227, 0.8836], ["O", 0.9785, 0.339, 0.8296], ["N", 0.1529, 0.0746, 0.9116], ["O", 0.8211, 0.1743, 0.9653], ["La", 0.2096, 0.5362, 0.6624], ["O", 0.355, 0.6592, 0.9626], ["Ga", 0.5631, 0.8937, 0.6456], ["O", 0.4988, 0.0012, 0.625], ["O", 0.0932, 0.8802, 0.7644], ["O", 0.0019, 0.5056, 0.9644], ["O", 0.8446, 0.3543, 0.892], ["O", 0.5955, 0.6649, 0.9131], ["La", 0.7353, 0.5199, 0.8966], ["O", 0.1942, 0.4787, 0.8918], ["Ga", 0.1772, 0.1691, 0.7117], ["La", 0.9949, 0.3422, 0.9281], ["O", 0.989, 0.0497, 0.8064], ["O", 0.2332, 0.3473, 0.6914], ["O", 0.969, 0.6543, 0.6827], ["O", 0.3057, 0.1299, 0.695], ["O", 0.2604, 0.3126, 0.8197], ["Ga", 0.6676, 0.0107, 0.943], ["O", 0.1649, 0.3421, 0.6278], ["O", 0.3422, 0.6765, 0.6244], ["O", 0.4948, 0.3309, 0.9093], ["O", 0.4575, 0.5442, 0.8545], ["N", 0.1625, 0.5708, 0.7158], ["Ga", 0.8147, 0.2982, 0.756], ["O", 0.6655, 0.3471, 0.9642], ["N", 0.0525, 0.6356, 0.8046], ["O", 0.8492, 0.6777, 0.9631], ["Ga", 0.5262, 0.6705, 0.949], ["La", 0.7458, 0.1194, 0.8722], ["Ga", 0.2646, 0.7401, 0.8113], ["O", 0.5112, 0.0125, 0.9648], ["Ga", 0.0187, 0.6757, 0.9457], ["O", 0.5391, 0.9635, 0.9094], ["La", 0.9156, 0.0591, 0.7564], ["Ga", 0.9532, 0.7151, 0.784], ["La", 0.2866, 0.4694, 0.7403], ["La", 0.9664, 0.1385, 0.6595], ["Ga", 0.6723, 0.6789, 0.641]]}, "structure_after_r2scan": {"lattice_angstrom": [[9.228, 5.328, 0.0], [-9.228, 5.328, 0.0], [0.0, 0.0, 46.413]], "sites_fractional": [["Si", 0.0017, 0.5028, 0.5904], ["Si", 0.1638, 0.8315, 0.5912], ["Si", 0.001, 0.0015, 0.5914], ["Si", 0.1655, 0.3334, 0.5923], ["Si", 0.3352, 0.6673, 0.5892], ["Si", 0.3335, 0.1671, 0.5925], ["Si", 0.499, 0.4998, 0.5889], ["Si", 0.6704, 0.8394, 0.5899], ["Si", 0.4981, 0.0001, 0.5889], ["Si", 0.6667, 0.333, 0.5919], ["Si", 0.8327, 0.6669, 0.5881], ["Si", 0.8314, 0.1721, 0.5899], ["C", 0.1677, 0.6683, 0.5769], ["C", 0.3299, 0.9994, 0.5777], ["C", 0.1681, 0.1683, 0.5781], ["C", 0.3318, 0.4987, 0.5769], ["C", 0.5016, 0.8351, 0.5761], ["C", 0.5003, 0.333, 0.5776], ["C", 0.6671, 0.6689, 0.5764], ["C", 0.836, 0.0052, 0.577], ["C", 0.6641, 0.1676, 0.5765], ["C", 0.8335, 0.4999, 0.5772], ["C", 0.9999, 0.834, 0.577], ["C", 0.0014, 0.3365, 0.5774], ["Si", 0.1667, 0.667, 0.5362], ["Si", 0.3319, 0.9997, 0.5366], ["Si", 0.1671, 0.1672, 0.537], ["Si", 0.3322, 0.4988, 0.5362], ["Si", 0.5005, 0.8336, 0.5359], ["Si", 0.4997, 0.3324, 0.5367], ["Si", 0.6667, 0.6671, 0.5358], ["Si", 0.8339, 0.0012, 0.5364], ["Si", 0.666, 0.1669, 0.5361], ["Si", 0.8331, 0.4993, 0.5363], ["Si", 0.0004, 0.8337, 0.5362], ["Si", 0.0006, 0.334, 0.5365], ["C", 0.1667, 0.5, 0.5228], ["C", 0.3333, 0.8333, 0.5228], ["C", 0.1667, 1.0, 0.5228], ["C", 0.3333, 0.3333, 0.5228], ["C", 0.5, 0.6667, 0.5228], ["C", 0.5, 0.1667, 0.5228], ["C", 0.6667, 0.5, 0.5228], ["C", 0.8333, 0.8333, 0.5228], ["C", 0.6667, 1.0, 0.5228], ["C", 0.8333, 0.3333, 0.5228], ["C", 0.0, 0.6667, 0.5228], ["C", 0.0, 0.1667, 0.5228], ["Si", 0.1667, 0.5, 0.4819], ["Si", 0.3333, 0.8333, 0.4819], ["Si", 0.1667, 1.0, 0.4819], ["Si", 0.3333, 0.3333, 0.4819], ["Si", 0.5, 0.6667, 0.4819], ["Si", 0.5, 0.1667, 0.4819], ["Si", 0.6667, 0.5, 0.4819], ["Si", 0.8333, 0.8333, 0.4819], ["Si", 0.6667, 1.0, 0.4819], ["Si", 0.8333, 0.3333, 0.4819], ["Si", 0.0, 0.6667, 0.4819], ["Si", 0.0, 0.1667, 0.4819], ["C", 0.1667, 0.6667, 0.4684], ["C", 0.3333, 0.0, 0.4684], ["C", 0.1667, 0.1667, 0.4684], ["C", 0.3333, 0.5, 0.4684], ["C", 0.5, 0.8333, 0.4684], ["C", 0.5, 0.3333, 0.4684], ["C", 0.6667, 0.6667, 0.4684], ["C", 0.8333, 0.0, 0.4684], ["C", 0.6667, 0.1667, 0.4684], ["C", 0.8333, 0.5, 0.4684], ["C", 0.0, 0.8333, 0.4684], ["C", 0.0, 0.3333, 0.4684], ["Si", 0.1667, 0.6667, 0.4277], ["Si", 0.3333, 0.0, 0.4277], ["Si", 0.1667, 0.1667, 0.4277], ["Si", 0.3333, 0.5, 0.4277], ["Si", 0.5, 0.8333, 0.4277], ["Si", 0.5, 0.3333, 0.4277], ["Si", 0.6667, 0.6667, 0.4277], ["Si", 0.8333, 0.0, 0.4277], ["Si", 0.6667, 0.1667, 0.4277], ["Si", 0.8333, 0.5, 0.4277], ["Si", 0.0, 0.8333, 0.4277], ["Si", 0.0, 0.3333, 0.4277], ["C", 1.0, 0.5, 0.4143], ["C", 0.1667, 0.8333, 0.4143], ["C", 0.0, 0.0, 0.4143], ["C", 0.1667, 0.3333, 0.4143], ["C", 0.3333, 0.6667, 0.4143], ["C", 0.3333, 0.1667, 0.4143], ["C", 0.5, 0.5, 0.4143], ["C", 0.6667, 0.8333, 0.4143], ["C", 0.5, 1.0, 0.4143], ["C", 0.6667, 0.3333, 0.4143], ["C", 0.8333, 0.6667, 0.4143], ["C", 0.8333, 0.1667, 0.4143], ["Si", 1.0, 0.5, 0.3734], ["Si", 0.1667, 0.8333, 0.3734], ["Si", 0.0, 0.0, 0.3734], ["Si", 0.1667, 0.3333, 0.3734], ["Si", 0.3333, 0.6667, 0.3734], ["Si", 0.3333, 0.1667, 0.3734], ["Si", 0.5, 0.5, 0.3734], ["Si", 0.6667, 0.8333, 0.3734], ["Si", 0.5, 1.0, 0.3734], ["Si", 0.6667, 0.3333, 0.3734], ["Si", 0.8333, 0.6667, 0.3734], ["Si", 0.8333, 0.1667, 0.3734], ["C", 0.1667, 0.6667, 0.3599], ["C", 0.3333, 0.0, 0.3599], ["C", 0.1667, 0.1667, 0.3599], ["C", 0.3333, 0.5, 0.3599], ["C", 0.5, 0.8333, 0.3599], ["C", 0.5, 0.3333, 0.3599], ["C", 0.6667, 0.6667, 0.3599], ["C", 0.8333, 0.0, 0.3599], ["C", 0.6667, 0.1667, 0.3599], ["C", 0.8333, 0.5, 0.3599], ["C", 0.0, 0.8333, 0.3599], ["C", 0.0, 0.3333, 0.3599], ["H", 0.1667, 0.6667, 0.3368], ["H", 0.3333, 0.0, 0.3368], ["H", 0.1667, 0.1667, 0.3368], ["H", 0.3333, 0.5, 0.3368], ["H", 0.5, 0.8333, 0.3368], ["H", 0.5, 0.3333, 0.3368], ["H", 0.6667, 0.6667, 0.3368], ["H", 0.8333, 0.0, 0.3368], ["H", 0.6667, 0.1667, 0.3368], ["H", 0.8333, 0.5, 0.3368], ["H", 0.0, 0.8333, 0.3368], ["H", 0.0, 0.3333, 0.3368], ["Si", 0.001, 0.5003, 0.001], ["Si", 0.1679, 0.8337, 0.999], ["Si", 0.9985, 0.9991, 0.0019], ["Si", 0.1648, 0.3293, 0.9991], ["Si", 0.3351, 0.6659, 0.9983], ["Si", 0.334, 0.165, 0.0008], ["Si", 0.4995, 0.4979, 0.0019], ["Si", 0.6684, 0.8385, 0.9998], ["Si", 0.501, 0.002, 0.0003], ["Si", 0.6687, 0.3355, 0.9993], ["Si", 0.8348, 0.6682, 0.9988], ["Si", 0.8301, 0.1673, 0.0005], ["C", 0.1692, 0.6667, 0.0128], ["C", 0.3338, 0.9993, 0.0135], ["C", 0.1671, 0.1662, 0.0139], ["C", 0.3314, 0.4977, 0.0129], ["C", 0.4995, 0.8337, 0.0132], ["C", 0.5013, 0.3329, 0.0139], ["C", 0.6675, 0.6682, 0.0126], ["C", 0.8332, 0.002, 0.014], ["C", 0.6661, 0.1689, 0.0139], ["C", 0.8342, 0.5016, 0.0131], ["C", 0.9998, 0.8325, 0.0135], ["C", 0.0004, 0.3328, 0.013], ["Si", 0.1678, 0.667, 0.0538], ["Si", 0.3332, 0.9994, 0.0542], ["Si", 0.1669, 0.1668, 0.0544], ["Si", 0.3322, 0.4993, 0.054], ["Si", 0.4994, 0.8332, 0.0539], ["Si", 0.5004, 0.3329, 0.0545], ["Si", 0.6674, 0.6674, 0.0539], ["Si", 0.8327, 0.0001, 0.0545], ["Si", 0.6664, 0.1672, 0.0543], ["Si", 0.8332, 0.5004, 0.054], ["Si", 0.9998, 0.8326, 0.0541], ["Si", 0.0002, 0.333, 0.0541], ["C", 0.1667, 0.5, 0.0677], ["C", 0.3333, 0.8333, 0.0677], ["C", 0.1667, 1.0, 0.0677], ["C", 0.3333, 0.3333, 0.0677], ["C", 0.5, 0.6667, 0.0677], ["C", 0.5, 0.1667, 0.0677], ["C", 0.6667, 0.5, 0.0677], ["C", 0.8333, 0.8333, 0.0677], ["C", 0.6667, 1.0, 0.0677], ["C", 0.8333, 0.3333, 0.0677], ["C", 0.0, 0.6667, 0.0677], ["C", 0.0, 0.1667, 0.0677], ["Si", 0.1667, 0.5, 0.1085], ["Si", 0.3333, 0.8333, 0.1085], ["Si", 0.1667, 1.0, 0.1085], ["Si", 0.3333, 0.3333, 0.1085], ["Si", 0.5, 0.6667, 0.1085], ["Si", 0.5, 0.1667, 0.1085], ["Si", 0.6667, 0.5, 0.1085], ["Si", 0.8333, 0.8333, 0.1085], ["Si", 0.6667, 1.0, 0.1085], ["Si", 0.8333, 0.3333, 0.1085], ["Si", 0.0, 0.6667, 0.1085], ["Si", 0.0, 0.1667, 0.1085], ["C", 0.1667, 0.6667, 0.1221], ["C", 0.3333, 0.0, 0.1221], ["C", 0.1667, 0.1667, 0.1221], ["C", 0.3333, 0.5, 0.1221], ["C", 0.5, 0.8333, 0.1221], ["C", 0.5, 0.3333, 0.1221], ["C", 0.6667, 0.6667, 0.1221], ["C", 0.8333, 0.0, 0.1221], ["C", 0.6667, 0.1667, 0.1221], ["C", 0.8333, 0.5, 0.1221], ["C", 0.0, 0.8333, 0.1221], ["C", 0.0, 0.3333, 0.1221], ["Si", 0.1667, 0.6667, 0.1628], ["Si", 0.3333, 0.0, 0.1628], ["Si", 0.1667, 0.1667, 0.1628], ["Si", 0.3333, 0.5, 0.1628], ["Si", 0.5, 0.8333, 0.1628], ["Si", 0.5, 0.3333, 0.1628], ["Si", 0.6667, 0.6667, 0.1628], ["Si", 0.8333, 0.0, 0.1628], ["Si", 0.6667, 0.1667, 0.1628], ["Si", 0.8333, 0.5, 0.1628], ["Si", 0.0, 0.8333, 0.1628], ["Si", 0.0, 0.3333, 0.1628], ["C", 1.0, 0.5, 0.1762], ["C", 0.1667, 0.8333, 0.1762], ["C", 0.0, 0.0, 0.1762], ["C", 0.1667, 0.3333, 0.1762], ["C", 0.3333, 0.6667, 0.1762], ["C", 0.3333, 0.1667, 0.1762], ["C", 0.5, 0.5, 0.1762], ["C", 0.6667, 0.8333, 0.1762], ["C", 0.5, 1.0, 0.1762], ["C", 0.6667, 0.3333, 0.1762], ["C", 0.8333, 0.6667, 0.1762], ["C", 0.8333, 0.1667, 0.1762], ["Si", 1.0, 0.5, 0.217], ["Si", 0.1667, 0.8333, 0.217], ["Si", 0.0, 0.0, 0.217], ["Si", 0.1667, 0.3333, 0.217], ["Si", 0.3333, 0.6667, 0.217], ["Si", 0.3333, 0.1667, 0.217], ["Si", 0.5, 0.5, 0.217], ["Si", 0.6667, 0.8333, 0.217], ["Si", 0.5, 1.0, 0.217], ["Si", 0.6667, 0.3333, 0.217], ["Si", 0.8333, 0.6667, 0.217], ["Si", 0.8333, 0.1667, 0.217], ["C", 0.1667, 0.6667, 0.2306], ["C", 0.3333, 0.0, 0.2306], ["C", 0.1667, 0.1667, 0.2306], ["C", 0.3333, 0.5, 0.2306], ["C", 0.5, 0.8333, 0.2306], ["C", 0.5, 0.3333, 0.2306], ["C", 0.6667, 0.6667, 0.2306], ["C", 0.8333, 0.0, 0.2306], ["C", 0.6667, 0.1667, 0.2306], ["C", 0.8333, 0.5, 0.2306], ["C", 0.0, 0.8333, 0.2306], ["C", 0.0, 0.3333, 0.2306], ["H", 0.1667, 0.6667, 0.2536], ["H", 0.3333, 0.0, 0.2536], ["H", 0.1667, 0.1667, 0.2536], ["H", 0.3333, 0.5, 0.2536], ["H", 0.5, 0.8333, 0.2536], ["H", 0.5, 0.3333, 0.2536], ["H", 0.6667, 0.6667, 0.2536], ["H", 0.8333, 0.0, 0.2536], ["H", 0.6667, 0.1667, 0.2536], ["H", 0.8333, 0.5, 0.2536], ["H", 0.0, 0.8333, 0.2536], ["H", 0.0, 0.3333, 0.2536], ["La", 0.0304, 0.5352, 0.8658], ["Ga", 0.5705, 0.7398, 0.772], ["O", 0.6701, 0.3325, 0.6271], ["O", 0.0129, 0.1236, 0.8643], ["N", 0.6695, 0.8444, 0.9624], ["N", 0.8289, 0.4712, 0.7407], ["O", 0.178, 0.1772, 0.7501], ["O", 0.7298, 0.1276, 0.7343], ["La", 0.431, 0.3507, 0.6644], ["O", 0.9516, 0.0317, 0.7064], ["N", 0.6204, 0.2212, 0.7814], ["Ga", 0.0458, 0.4283, 0.7986], ["O", 0.8868, 0.8173, 0.877], ["La", 0.3364, 0.9837, 0.6623], ["N", 0.2521, 0.5485, 0.7975], ["N", 0.5681, 0.588, 0.7949], ["Ga", 0.3799, 0.4985, 0.8154], ["O", 0.6438, 0.9246, 0.7896], ["O", 0.4968, 0.4259, 0.7224], ["O", 0.7626, 0.5358, 0.847], ["N", 0.3358, 0.1683, 0.9634], ["La", 0.8587, 0.8701, 0.9274], ["Ga", 0.0475, 0.189, 0.8275], ["La", 0.6244, 0.3992, 0.8123], ["O", 0.6369, 0.8564, 0.8558], ["O", 0.4064, 0.9667, 0.7182], ["N", 0.1685, 0.8317, 0.9624], ["Ga", 0.548, 0.0301, 0.7971], ["O", 0.1476, 0.8186, 0.6277], ["O", 0.5686, 0.2389, 0.6796], ["Ga", 0.1638, 0.1465, 0.9478], ["O", 0.5012, 0.4949, 0.9656], ["O", 0.6745, 0.0481, 0.6694], ["O", 0.9991, 0.006, 0.9666], ["O", 0.399, 0.7861, 0.6747], ["O", 0.0083, 0.5205, 0.6264], ["O", 0.1521, 0.3097, 0.9628], ["N", 0.674, 0.8409, 0.6274], ["La", 0.2829, 0.3066, 0.8799], ["La", 0.192, 0.0417, 0.7932], ["Ga", 0.721, 0.2402, 0.656], ["O", 0.899, 0.3501, 0.6774], ["N", 0.9888, 0.6233, 0.9078], ["La", 0.5084, 0.213, 0.7274], ["O", 0.8279, 0.1895, 0.6247], ["Ga", 0.0706, 0.983, 0.8747], ["O", 0.6224, 0.6201, 0.6766], ["O", 0.3405, 0.1643, 0.6279], ["O", 0.2768, 0.7546, 0.85], ["O", 0.4248, 0.7102, 0.7458], ["Ga", 0.3403, 0.955, 0.8412], ["La", 0.5932, 0.9095, 0.709], ["O", 0.509, 0.5093, 0.6243], ["La", 0.328, 0.9759, 0.9294], ["Ga", 0.9774, 0.6597, 0.6442], ["O", 0.7168, 0.8037, 0.7432], ["Ga", 0.4981, 0.3304, 0.9486], ["N", 0.2103, 0.0185, 0.8462], ["La", 0.7379, 0.6283, 0.7168], ["N", 0.3338, 0.9085, 0.7962], ["O", 0.5402, 0.0796, 0.8382], ["La", 0.2388, 0.7718, 0.7402], ["O", 0.0003, 0.999, 0.6262], ["O", 0.8188, 0.0687, 0.9157], ["Ga", 0.954, 0.4881, 0.7067], ["O", 0.9688, 0.3026, 0.7683], ["La", 0.7649, 0.7851, 0.8335], ["O", 0.8275, 0.6649, 0.6249], ["La", 0.4385, 0.708, 0.8833], ["O", 0.9662, 0.3061, 0.8302], ["N", 0.1523, 0.0719, 0.9109], ["O", 0.8165, 0.1675, 0.9653], ["La", 0.1854, 0.518, 0.6616], ["O", 0.3494, 0.6572, 0.9627], ["Ga", 0.514, 0.844, 0.6419], ["O", 0.489, 0.9883, 0.6244], ["O", 0.0283, 0.8217, 0.7616], ["O", 0.9986, 0.5007, 0.9654], ["O", 0.8214, 0.3349, 0.8887], ["O", 0.5859, 0.6576, 0.9132], ["La", 0.7322, 0.515, 0.8969], ["O", 0.183, 0.4553, 0.8906], ["Ga", 0.1479, 0.1472, 0.7103], ["La", 0.9773, 0.3359, 0.93], ["O", 0.9659, 0.0197, 0.8051], ["O", 0.2085, 0.3288, 0.6913], ["O", 0.9542, 0.6465, 0.6833], ["O", 0.2828, 0.1154, 0.6942], ["O", 0.2508, 0.287, 0.8182], ["Ga", 0.6588, 0.0024, 0.9433], ["O", 0.1622, 0.3371, 0.6279], ["O", 0.3448, 0.6735, 0.6243], ["O", 0.4905, 0.3314, 0.9091], ["O", 0.4486, 0.5218, 0.8532], ["N", 0.1489, 0.5547, 0.7158], ["Ga", 0.7905, 0.2882, 0.7581], ["O", 0.6633, 0.3442, 0.9637], ["N", 0.0209, 0.594, 0.8042], ["O", 0.8452, 0.6744, 0.9628], ["Ga", 0.5179, 0.6646, 0.9495], ["La", 0.7379, 0.1021, 0.8711], ["Ga", 0.2439, 0.7134, 0.8093], ["O", 0.5086, 0.0105, 0.9647], ["Ga", 0.0145, 0.6678, 0.9469], ["O", 0.5272, 0.9411, 0.9087], ["La", 0.8893, 0.0476, 0.7562], ["Ga", 0.9415, 0.6403, 0.7745], ["La", 0.2784, 0.4511, 0.7387], ["La", 0.9342, 0.1123, 0.6574], ["Ga", 0.6685, 0.6755, 0.6399]]}, "definitions": "The barrier for holes is the channel's valence edge less the insulator's, and that for electrons is the insulator's conduction edge less the channel's. By our own rule, the glass's valence edge passes over one filled level for every 20 anions, which in oxides usually puts it 0.2 to 0.7 eV under the highest, and with nitrogen can put it further. Its conduction edge passes over up to as many empty levels that are spread over fewer than ten atoms.", "run_times": ["r²SCAN and HSE06 on the channel's crystal (8 atoms): 8 s on 16 vCPUs (Intel Xeon).", "melt, quench and vibrations of the glass with PET-MAD, 6 runs (104 atoms): 1,537 to 4,148 s each on 4 vCPUs (AMD EPYC).", "r²SCAN relaxation of the glass in the DFT code, 6 runs (104 atoms): 262 to 788 s each on 16 vCPUs (Intel Xeon).", "levels of the glass in the DFT code, once with HSE06 and twice with dielectric-dependent PBE0, 6 runs (104 atoms): 551 to 705 s each on 16 vCPUs (Intel Xeon).", "melt and quench of the insulator on the channel with PET-MAD, 10 runs (278 atoms): 1,069 to 2,446 s each on 16 vCPUs (AMD EPYC).", "r²SCAN relaxation of the stack in the DFT code, 10 runs (374 atoms): 213 to 881 s each on 16 vCPUs (Intel Xeon)."]}